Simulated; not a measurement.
{"formula": "C14H11FN2O3", "space_group": "Cc", "property": "band gap", "method": {"name": "HSE06, without phonons or spin–orbit coupling, but for the values that name the coupling", "program": "dft", "known_error": ""}, "notes": ["Coordinates of k are in the reciprocal axes of the conventional cell."], "structure": {"cell": {"a": 10.335, "b": 13.464, "c": 8.184, "beta": 90.11}, "sites": [["C", "4a", 0, 0.0002, 0], ["C", "4a", 0.015, 0.1955, 0.888], ["C", "4a", 0.0187, 0.2963, 0.8396], ["C", "4a", 0.0648, 0.1664, 0.0369], ["C", "4a", 0.0694, 0.3674, 0.9438], ["C", "4a", 0.1185, 0.2389, 0.1433], ["C", "4a", 0.1194, 0.3396, 0.0959], ["C", "4a", 0.1706, 0.4134, 0.2056], ["C", "4a", 0.2736, 0.1268, 0.6505], ["C", "4a", 0.291, 0.2277, 0.6766], ["C", "4a", 0.3109, 0.0587, 0.7707], ["C", "4a", 0.3452, 0.2592, 0.8221], ["C", "4a", 0.3663, 0.0916, 0.9147], ["C", "4a", 0.3844, 0.1933, 0.9447], ["H", "4a", 0.0035, 0.0685, 0.5697], ["H", "4a", 0.0475, -0.0114, 0.8823], ["H", "4a", 0.0718, 0.4447, 0.9068], ["H", "4a", 0.1692, 0.4909, 0.1615], ["H", "4a", 0.1955, 0.2718, 0.341], ["H", "4a", 0.2309, 0.1016, 0.537], ["H", "4a", 0.2626, 0.2834, 0.5881], ["H", "4a", 0.2959, 0.0201, 0.2514], ["H", "4a", 0.3953, 0.0399, 1.009], ["H", "4a", 0.3996, 0.4773, 0.4804], ["H", "4a", 0.4724, 0.3579, 0.3055], ["O", "4a", 0.067, 0.0731, 0.095], ["O", "4a", 0.1652, 0.2097, 0.2865], ["O", "4a", 0.2137, 0.3941, 0.3433], ["N", "4a", 0.4333, 0.2333, 0.0907], ["N", "4a", 0.4749, 0.1683, 0.1891], ["F", "4a", 0.3598, 0.3573, 0.8447]], "relaxed_in": "r²SCAN+rVV10", "starting_structure": "a measured one from the Crystallography Open Database"}, "values": {"band_gap_eV": 2.56, "gap_type": "direct", "valence_top_at": "zone-boundary point k = (0.5, 0.5, −0.5)", "conduction_bottom_at": "zone-boundary point k = (0.5, 0.5, −0.5)", "least_direct_gap_eV": 2.56, "band_gap_with_spin_orbit_eV": 2.56}, "ground_state": {"method": "r²SCAN+rVV10", "program": "dft", "energy_above_hull_meV_per_atom": 335, "band_gap_eV": 1.9, "magnetic_order": "none"}, "notes_on_the_results": {"notes": ["Spin–orbit coupling doesn't change the gap in r²SCAN on this structure, and so is taken not to change HSE06's.", "The remaining notes are on the crystal's structure and ground state.", "Its volume ends 8% smaller than in the measured structure from which it began. The calculation leaves out thermal and zero-point expansion."]}, "run_times": {"this_property": ["HSE06 single point with band energies (62 atoms, 3×3×3 k-mesh, bands at 5 k-points): 66 s on 32 vCPUs (Intel Xeon).", "r²SCAN single point, 2 runs (62 atoms): 5 s (24 k-points) and 47 s (72 k-points) on 16 vCPUs.", "r²SCAN single point with band energies, 2 runs (62 atoms, 24 k-points): 51 s (bands at 61 k-points) and 61 s (bands at 34 k-points) on 16 vCPUs (Intel Xeon).", "r²SCAN+SOC single point with band energies (62 atoms, 24 k-points, with a search for the band edges over many further k-points): 2.2 min on 16 vCPUs (Intel Xeon).", "Together these used 1.9 vCPU-hours.", "Of these, the runs added for a study of the band edges with spin–orbit coupling (methods run: r²SCAN, r²SCAN+SOC) used 80 vCPU-minutes.", "A calculation may also rest on runs that weren't added for it."]}}